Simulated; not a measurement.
{"material": "Sb₂Te₃ on SnS₂", "family": "stacked monolayers of unlike semiconductors", "design": {"first": "SnS2", "second": "Sb2Te3"}, "what": "The band offsets of one monolayer on another. The barrier for an electron is the second sheet's conduction edge less the first's, and for a hole the first's valence edge less the second's. Where a sheet's two faces are of different elements, the one named last faces the other sheet. A polar sheet's free structure may be given either way up. No sheet's stability was tested. Structures are Cartesian, in Å.", "method": "Each free sheet is relaxed in r²SCAN+rVV10 within its structure type, after a rough relaxation in PBEsol. Its band edges against the vacuum are HSE06's, with r²SCAN's shift by spin–orbit coupling. A slightly strained common cell, relaxed in r²SCAN+rVV10, adds the dipole that joining makes. It stands for a twisted or incommensurate stack, on which the spacing and binding depend. The sheets' mixing of states and screening of each other are left out, as are excitons, and an alloy is one ordered cell. All is in VASP, without spin polarisation.", "check_against_measurements": {"summary": "No barrier for electrons was scored against a measurement in this family. Five between dichalcogenides of Mo, W or Pt were missed by 0.07 eV on average (Baranowski 2017, Li 2021, Catanzaro 2023, Zhao 2024, Zhang 2025). The one that was found for another sheet, from MoS₂ into BN, is converted from two measurements for holes that disagree (Xing 2020, Huberich 2026), and the calculation is 1.3 eV under their mean. The barrier for holes failed its check, mostly through doubtful measurements that it missed by up to 2.8 eV, as from WSe₂ into SnS₂ (Zribi 2019). It was 0.4 to 0.5 eV too small into BN from three dichalcogenides (Ulstrup 2019, Sushko 2020, Magorrian 2022), and 0.4 too large from MoSe₂ into PbI₂ (Xiao 2020). From WS₂ into GaS it is 0.97 eV, against 0.58 for stoichiometric GaS and 0.92 for a sulphur-poor film (Lu 2021). The least change below is a guess from those misses. No binding energy was checked.", "properties": {"barrier for electrons": {"bar": "unchecked", "least_change_taken_as_resolved": "0.6 eV"}}, "failed": {"barrier for holes": "an error in a change of 1.12 eV, against a bar of 0.35 and 1.07 for predicting no change, mostly through three doubtful measurements among nine"}}, "caution": "Some of these results are doubtful; see the notes after them.", "first": {"name": "SnS2", "formula": "SnS2", "structure_type": "octahedra, like CdI₂", "edges_against_the_facing_vacuum_eV": {"r2SCAN": {"valence": -7.094, "conduction": -5.125}, "HSE06": {"valence": -7.396, "conduction": -4.936}, "HSE06_with_spin_orbit_shift": {"valence": -7.391, "conduction": -4.934}}, "edges_in_this_cell's_zone": ["0.28 Å⁻¹ from Γ", "M"], "gap_eV": 2.457, "least_direct_gap_eV": 2.74, "vacuum_rise_from_far_to_facing_side_eV": 0.0, "before_relaxing": {"symbols": ["S", "Sn", "S"], "cell": [[3.4892, 0.0, 0.0], [-1.7446, 3.021736, 0.0], [0.0, 0.0, 16.753491]], "positions": [[-0.0, 2.014491, 7.0], [0.0, 0.0, 8.376745], [1.7446, 1.007245, 9.753491]]}, "relaxed": {"symbols": ["S", "Sn", "S"], "cell": [[3.656027, 0.0, 0.0], [-1.828014, 3.166213, 0.0], [0.0, 0.0, 16.933342]], "positions": [[-0.0, 2.110808, 7.0], [-0.0, 0.0, 8.466671], [1.828014, 1.055404, 9.933342]]}}, "second": {"name": "Sb2Te3", "formula": "Sb2Te3", "structure_type": "five planes, like Bi₂Te₃", "edges_against_the_facing_vacuum_eV": {"r2SCAN": {"valence": -5.108, "conduction": -4.169}, "HSE06": {"valence": -5.252, "conduction": -4.156}, "HSE06_with_spin_orbit_shift": {"valence": -5.186, "conduction": -4.468}}, "edges_in_this_cell's_zone": ["0.35 Å⁻¹ from Γ", "Γ"], "gap_eV": 0.718, "least_direct_gap_eV": 0.953, "vacuum_rise_from_far_to_facing_side_eV": 0.0, "before_relaxing": {"symbols": ["Te", "Sb", "Te", "Sb", "Te"], "cell": [[4.245, 0.0, 0.0], [-2.1225, 3.676278, 0.0], [0.0, 0.0, 19.66]], "positions": [[0.0, 0.0, 7.0], [0.0, 2.450852, 8.415], [2.1225, 1.225426, 9.83], [0.0, 0.0, 11.245], [0.0, 2.450852, 12.66]]}, "relaxed": {"symbols": ["Te", "Sb", "Te", "Sb", "Te"], "cell": [[4.262789, 0.0, 0.0], [-2.131394, 3.691684, 0.0], [0.0, 0.0, 21.381159]], "positions": [[0.0, 0.0, 7.0], [0.0, 2.461122, 8.701821], [2.131394, 1.230561, 10.690579], [-0.0, 0.0, 12.679337], [0.0, 2.461122, 14.381159]]}}, "alignment": "type II, with electrons in SnS₂ and holes in Sb₂Te₃, 0.44 eV apart", "barriers_from_first_into_second_eV": {"electron": 0.279, "hole": -2.018}, "stack": {"principal_strains": [[0.0049, 0.0049], [-0.0048, -0.0048]], "spacing_A": 3.466, "rigid_binding_meV_per_A2": 13.63, "rise_of_second_sheet_by_the_dipole_eV": -0.186, "before_relaxing": {"symbols": ["S", "Sn", "S", "S", "Sn", "S", "S", "Sn", "S", "S", "Sn", "S", "Te", "Sb", "Te", "Sb", "Te", "Te", "Sb", "Te", "Sb", "Te", "Te", "Sb", "Te", "Sb", "Te"], "cell": [[7.347797, 0.0, 0.0], [-3.673899, 6.36338, 0.0], [0.0, 0.0, 27.806501]], "positions": [[0.0, 2.121126, 7.0], [0.0, 0.0, 8.466671], [1.83695, 1.060563, 9.933342], [-1.836949, 5.302816, 7.0], [-1.836949, 3.18169, 8.466671], [1e-06, 4.242253, 9.933342], [3.673899, 2.121126, 7.0], [3.673899, 0.0, 8.466671], [5.510849, 1.060563, 9.933342], [1.83695, 5.302816, 7.0], [1.836949, 3.18169, 8.466671], [3.673899, 4.242253, 9.933342], [3.983899, 2.291127, 20.806501], [2.759266, 0.17, 19.10468], [1.534634, 2.291127, 17.115922], [3.983899, 2.291127, 15.127164], [2.759266, 0.17, 13.425342], [0.31, 4.412253, 20.806501], [-0.914632, 2.291127, 19.10468], [-2.139265, 4.412253, 17.115922], [0.31, 4.412253, 15.127164], [-0.914632, 2.291127, 13.425342], [0.31, 0.17, 20.806501], [2.759266, 4.412254, 19.10468], [5.208532, 0.17, 17.115922], [0.31, 0.17, 15.127164], [2.759266, 4.412254, 13.425342]]}, "relaxed": {"symbols": ["S", "Sn", "S", "S", "Sn", "S", "S", "Sn", "S", "S", "Sn", "S", "Te", "Sb", "Te", "Sb", "Te", "Te", "Sb", "Te", "Sb", "Te", "Te", "Sb", "Te", "Sb", "Te"], "cell": [[7.347797, 0.0, 0.0], [-3.673899, 6.36338, 0.0], [0.0, 0.0, 27.785785]], "positions": [[-0.00446, 2.1228, 7.0], [-0.000231, 0.000962, 8.456347], [1.830004, 1.068369, 9.9217], [-1.83338, 5.305448, 7.000294], [-1.835798, 3.181725, 8.458249], [0.001522, 4.244793, 9.93078], [3.673758, 2.119465, 7.001482], [3.674426, -0.000804, 8.459722], [5.504953, 1.053025, 9.925518], [1.837624, 5.300593, 7.000785], [1.835334, 3.181575, 8.457873], [3.687065, 4.239453, 9.915274], [3.9837, 2.291159, 20.783602], [2.758214, 0.169458, 19.076467], [1.535794, 2.289371, 17.089834], [3.984333, 2.289577, 15.102166], [2.76687, 0.16095, 13.388846], [0.3094, 4.412357, 20.785785], [-0.914435, 2.291435, 19.076782], [-2.141821, 4.411999, 17.091106], [0.310867, 4.413194, 15.094443], [-0.909002, 2.297861, 13.384944], [0.309925, 0.169529, 20.785401], [2.759723, 4.412524, 19.076332], [5.209945, 0.171849, 17.088807], [0.309331, 0.170484, 15.100241], [2.745335, 4.414651, 13.395597]]}}, "notes_on_the_results": {"warnings": ["Whatever its alignment is said to be, the junction has next to no gap, by HSE06's or r²SCAN's edges or at the k-points of the strained stack. Electrons can then cross between the sheets, which the stack's coarse k-mesh counts badly, so the dipole, the barriers and the type of alignment are unreliable."]}, "run_times": ["r²SCAN+rVV10 relaxation of a free sheet in VASP, on 9×9 k-points (3 atoms): 256 s on 16 vCPUs (AMD EPYC).", "r²SCAN and HSE06 bands of a free sheet in VASP, on 18×18 k-points (3 atoms): 174 s on 16 vCPUs (Intel Xeon).", "r²SCAN bands of a free sheet with spin–orbit coupling in VASP, on 36×36 k-points (3 atoms): 240 s on 16 vCPUs (Intel Xeon).", "r²SCAN+rVV10 relaxation of a free sheet in VASP, on 8×8 k-points (5 atoms): 645 s on 16 vCPUs (Intel Xeon).", "r²SCAN and HSE06 bands of a free sheet in VASP, on 12×12 k-points (5 atoms): 214 s on 16 vCPUs (Intel Xeon).", "r²SCAN bands of a free sheet with spin–orbit coupling in VASP, on 24×24 k-points (5 atoms): 425 s on 16 vCPUs (AMD EPYC).", "r²SCAN+rVV10 search for the stack's spacing in VASP, on 3×3 k-points (27 atoms): 353 s on 16 vCPUs (AMD EPYC).", "r²SCAN+rVV10 relaxation of the stack in VASP, on 3×3 k-points (27 atoms): 724 s on 16 vCPUs (AMD EPYC).", "r²SCAN+rVV10 energy and dipole of the stack in VASP, on 3×3 k-points (27 atoms): 480 s on 16 vCPUs (Intel Xeon).", "r²SCAN+rVV10 energy and dipole of the stack's lower sheet in VASP, on 3×3 k-points (12 atoms): 128 s on 16 vCPUs (AMD EPYC).", "r²SCAN+rVV10 energy and dipole of the stack's upper sheet in VASP, on 3×3 k-points (15 atoms): 205 s on 16 vCPUs (Intel Xeon)."]}